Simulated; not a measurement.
{"formula": "Tm5S7", "space_group": "C2/m", "property": "orbital make-up of the electronic states", "method": {"name": "r²SCAN, with Löwdin's projections of the states", "program": "our DFT code", "known_error": "In our tests on 61 crystals, our DFT code and VASP agreed within 0.05 eV on a centre and 1 point on a share nine times in ten, but another choice of orbitals often changes a share by 10 to 60% of itself, and typically moves a centre by 0.1 eV, or by 0.3 for an early metal's d and 0.7 for a metal's p."}, "notes": ["Our DFT code projects the states on free atoms' orbitals, made orthogonal by Löwdin's method, and our own script averages over energy, so counts and shares are approximate.", "A shell's centre is the mean energy of the middle 80% of its filled states, over all its element's atoms, and its marks are the means around their 10% and 90% points. Its count includes its share of the bonds, so a formally empty shell has one too.", "Energies are from the Fermi level, and states are counted down to −17 eV. A shell may have gaps between its marks, so its centre is a mean and needn't be a level. Weight in a distant band can pull a mark far out, and the centre too.", "Densities of states are of both spins, and are converged to about 5%, except beside narrow peaks and in dips. Those at the Fermi level are averaged over about 0.1 eV, so beside a steep edge they take in its tail.", "The rest of the states lies in shells that aren't named, such as most elements' outer s, or in no orbital, as between the atoms. Most metals' empty p shells aren't projected on, so their neighbours' counts and shares take in part of that weight.", "The d shell of Tm is wide enough to take in part of the neighbours' states, so its weight in the filled states and at the Fermi level can be too high.", "The remaining notes are on the crystal's structure and ground state.", "Tm is calculated as trivalent, with its 4f electrons held in the core, so their moment and levels are left out. Its PAW file is pslibrary's, regenerated with an added f projector that was set by agreement with VASP."], "structure": {"cell": {"a": 12.605, "b": 3.736, "c": 11.434, "beta": 104.54}, "sites": [["Tm", "2a", 0, 0, 0], ["Tm", "4i", 0.1117, 0, 0.4215], ["Tm", "4i", 0.2998, 0, 0.1872], ["S", "2d", 0, 0.5, 0.5], ["S", "4i", 0.0413, 0, 0.7851], ["S", "4i", 0.259, 0, 0.6467], ["S", "4i", 0.3412, 0, 0.9484]], "relaxed_in": "r²SCAN", "starting_structure": "a calculated one from the Materials Project"}, "values": {"filled_shells": {"Tm 5d": {"electrons_per_atom": 1.9, "centre_eV": null, "lower_mark_eV": null, "upper_mark_eV": -2.2}, "S 3p": {"electrons_per_atom": 4.7, "centre_eV": -4.66, "lower_mark_eV": -6.3, "upper_mark_eV": -3.3}}, "states_at_the_fermi_level_per_eV_per_atom": 0.11, "mean_states_per_eV_per_atom_in_ranges_from_the_fermi_level": {"−1.5 to 0 eV": 0.056, "−0.3 to 0 eV": 0.11, "0 to 0.3 eV": 0.18, "0 to 1.5 eV": 0.4}, "shares_at_the_fermi_level_percent": {"Tm 5d": 83, "S 3p": 11, "the rest": 7}, "states_at_the_fermi_level_per_eV_per_atom_of_its_element": {"Tm 5d": 0.22, "S 3p": 0.02}}, "ground_state": {"method": "r²SCAN", "program": "our DFT code", "energy_above_hull_meV_per_atom": 5, "magnetic_order_without_4f_moments": "none"}, "notes_on_the_results": {"notes": ["Part of Tm 5d lies far down, among the s bands, which pull its lower mark down to −14.3 eV, and can pull its centre too, which comes out at −5.85 eV, so neither is given as a value.", "Within 1.5 eV of the Fermi level the density of states, per eV and atom and averaged over about 0.1 eV, is highest (0.68) at +1.40 eV. Unaveraged, it is under 0.002, as in a gap or a very light band, from about −2.37 to −1.17 eV."]}, "run_times": {"this_property": ["Our DFT code, r²SCAN single point with density of states (12 atoms, 400 k-points, 1,944-point k-mesh for the density of states): 45 s on 16 vCPUs (AMD EPYC)."]}}